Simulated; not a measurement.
{"formula": "Cr3RhTe8", "space_group": "R-3m", "property": "magnetocrystalline anisotropy and orbital moments", "method": {"name": "r²SCAN with spin–orbit coupling, by second variation with a local stand-in for r²SCAN's exchange–correlation kernel in the spins' response", "program": "dft", "known_error": "On 20 ferromagnetic metals in our tests, given their measured structures and orders, it had the measured easy direction for 15 and the anisotropy constant within a factor of two for 10, but another order can reverse its sign."}, "notes": ["These values belong to the calculated collinear order, which may well not be the real one, and another order would have others.", "Orbital moments are means over a site's atoms, within atomic spheres, in second variation, and positive where parallel to the atom's spin.", "The finest k-mesh has 3,375 points, with 173 empty bands and a smearing of 0.1 eV.", "The anisotropy is for 0 K, and includes the dipolar energy. We haven't tested the orbital moments against measurements.", "An element's sites are numbered as they come in the structure.", "The remaining notes are on the crystal's structure and ground state.", "r²SCAN+rVV10 can give a metal moments that are too large, or that the real one lacks, and can choose the wrong order."], "caution": "Some of these results are doubtful; see the notes after them.", "values": {"anisotropy_constant_MJ_per_m3": 0.055, "anisotropy_energy_meV_per_magnetic_atom": 0.036, "easy_axis": "[0.15 −0.15 1]", "direction_is_clear_of_the_k_point_error": false, "spin_magnetisation_T": 0.29, "orbital_moments_μB": {"spins along [0.15 −0.15 1]": {"Cr": 0.004, "Rh": 0.022}, "spins along [1 −1 −0.07]": {"Cr": 0.009, "Rh": -0.01}}}, "structure": {"cell": {"a": 7.532, "c": 19.215}, "sites": [["Cr", "9d", 0.5, 0, 0.5], ["Rh", "3b", 0, 0, 0.5], ["Te", "6c", 0, 0, 0.2495], ["Te", "18h", 0.1651, 0.8349, 0.5817]], "relaxed_in": "r²SCAN+rVV10", "starting_structure": "a calculated one from the Alexandria database"}, "ground_state": {"method": "r²SCAN+rVV10", "program": "dft", "energy_above_hull_meV_per_atom": 67, "magnetic_order": "ferromagnetic"}, "notes_on_the_results": {"notes": ["Spin–orbit coupling is added to the collinear state by second variation. In r²SCAN the spin moments within atomic spheres are Cr 2.93, Te1 −0.15, Te2 −0.12 μB.", "The easiest direction comes out as [0.15 −0.15 1]. Spins along [1 −1 −0.07] cost 0.036 meV per magnetic atom more, and along [110], the hardest, 0.037. The barrier between the first two is K = 0.055 MJ/m³, to within about 0.089 from the k-points and their smearing. K is too near its error, so which direction is easier isn't settled.", "In meV per magnetic atom, the energy along [1 −1 −0.07] less that along [0.15 −0.15 1] is made of +0.065 from spin–orbit coupling in second variation and −0.029 from the dipolar fields of every atom's moment (without a sample's shape). Half the change in each element's spin–orbit energy is Cr +0.039, Rh +0.168, Te −0.419. That splits what two elements cause together equally between them, and would add up to the first part if second order were exact. Here the shares add up to −0.211, which is far from it, so they are at best a rough guide to which element causes the anisotropy.", "The anisotropy field 2|K|/M would be 0.48 T and the hardness 0.91, but no field, magnetic hardness or energy product is given as a value, since K's sign isn't settled.", "The elements' parts add up to far more than the first part, as second order isn't enough, so second variation may be far off a self-consistent result.", "The remaining notes are on the crystal's structure and ground state.", "The crystal's relaxation began in space group C2/m with 12 atoms in the primitive cell, and ended within 0.03 Å of the higher symmetry of space group R-3m."]}, "run_times": {"this_property": ["r²SCAN single point with force-theorem magnetic anisotropy, 3 runs (12 atoms, 5×5×5 k-mesh, spin-polarised): from 57 s to 13 min (15×15×15 k-mesh for the non-self-consistent bands) on 16 vCPUs (AMD EPYC), summing to 18 min.", "pymatgen, Ewald sums of magnetic dipoles: 2 s on 4 vCPUs (AMD EPYC).", "Together these used 4.9 vCPU-hours."]}}